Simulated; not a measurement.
{"title": "The resistivity that dilute C adds to Al3Zr", "method": "Plane-wave PAW DFT in our DFT code, at 570 eV with a Fermi–Dirac smearing of 0.1 eV. In a small cell of 72 sites, r²SCAN relaxed each defect from one or more shaken starts with no symmetry, and the lowest end was searched for lower electronic and magnetic states in each functional but LAK, which is run without spin, and only where r²SCAN finds no moment. A moment that gains under 0.01 eV is dropped. That form, and up to two within 0.2 eV of it, were then relaxed with their symmetry held in a large cell of 200 sites at the crystal's own lattice, which chose between them. The resistivity is that of a lone defect in the infinite metal, to all orders in the large cell's self-consistent potential (on 3×3×3 k-points), and is averaged over its equivalent sites and orientations. One at.% is one defect for each 100 of the crystal's atoms. At the Al site 4d and the Al site 4e, a separate search in that small cell began with the guest in holes beside the empty site, or in the place of an unlike neighbour that had moved onto it. A few of its lowest new ends were further starts, and were ranked in the large cell too. One is taken if it's lower by about 0.02 eV or more. At the Al site 4e, a lower form of another sort, with the guest well off that site or a host atom off its own, is given separately, as a pair. Its gain is from the final runs, while the energies of the next lowest ends are the relaxations', so the two can differ. PBEsol, RPBE and LAK take the same structure, scaled to their own volume of the crystal. It's the cold, dilute limit, with no phonons, clusters or Kondo effect, and with no spin–orbit coupling unless that is named.", "our tests": "In our r²SCAN tests on about ten symmetric defects in six good metals, a denser mesh or a smearing of 0.04 eV changed the resistivity by at most 2%, and a cell of half the size by at most 4% (or 5% for one very weak scatterer). On 28 impurities' places, about twice as many fresh starts of the same kinds found nothing lower by more than about 0.01 eV, but other kinds of start often did. The functionals' spread is no bound on the error. Every guest between the sites also had a separate search, which began with it in a host atom's place. That found a lower form for about one in twelve, all in compounds, and their records give that form or tell of it. About half of all the guests between the sites also had a wider search in VASP, which led to a form lower than ours for about 4% of them, so some of the rest probably have one too. Where H, B, C, N, O, F, P, S, Cl or Ar stands for a host atom, it was also searched from farther off that site. That found a lower form or pair at about one site in five, as their records say. Other guests had that search only in a few roomy hosts. About 600 of the searched sites also had a wider search in VASP, which led to a still lower form or pair at about 4% of them, so some of the rest probably have one too.", "lab check": "This method passed its lab check on elemental metals. The main method differed from the measured residual resistivities of 67 solutes and vacancies, in 12 elemental metals, by 30% on average, where our limit for passing is 35%. The 6 vacancies were off by a factor of 1.6 on average (5 too high), and the 12 solutes in cobalt by a factor of 1.6 on average (11 too low). The worst was a magnetic solute, too low by a factor of 4.9 in r²SCAN, but within a quarter in three other functionals. The main method differed from 6 less certain values, among them Ru's only two, by a factor of 2.3 on average. We found no measurement for Rh, Ir or a compound.", "host": {"formula": "Al3Zr", "structure": "D023", "space group": "I4/mmm (139)", "a, b and c in r²SCAN, Å": [4.002, 4.002, 17.221]}, "defects": [{"defect": "C between the sites", "the added resistivity in the dilute limit, in µΩ·cm per at.%, as a mean over directions": {"r²SCAN": 12.9, "PBEsol": 12.3, "RPBE": 12.4, "LAK": 12.9}, "the methods' range, as % of their mean": 5, "that resistivity along each axis, in r²SCAN": {"a": 8.5, "c": 21.6}, "that resistivity from the small cell, in r²SCAN": {"relaxed": 13.9}, "the relaxed defect, in r²SCAN": {"nearest atoms' distances from it, Å (and those of their sites in the perfect crystal)": ["4 Al at 2.02 (2.00)", "2 Zr at 2.18 (2.04)"], "largest move of a host atom, Å": 0.13, "swelling of the crystal at a fixed number of sites, Å³, from the stress": 8.0, "Bader charge, e": -3.29, "host atoms' median Bader charges, e": {"Zr": 0.82}}, "search": {"starts": 8, "of which ended in this form": 2, "next lowest ends, in r²SCAN": [{"eV higher, in the large cell": 0.12, "nearest atoms": {"Al": 4, "Zr": 2}, "shortest distance, Å": 2.02}, {"eV higher, in the small cell": 0.72, "nearest atoms": {"Al": 5, "Zr": 1}, "shortest distance, Å": 2.06}, {"eV higher, in the small cell": 1.23, "nearest atoms": {"Al": 4}, "shortest distance, Å": 1.91}]}}, {"defect": "C bound to a vacancy on the Zr site", "the added resistivity in the dilute limit, in µΩ·cm per at.%, as a mean over directions": {"r²SCAN": 39.2, "PBEsol": 38.6, "RPBE": 38.7, "LAK": 38.5}, "the methods' range, as % of their mean": 2, "that resistivity along each axis, in r²SCAN": {"a": 30.3, "c": 57.2}, "that resistivity from the small cell, in r²SCAN": {"relaxed": 39.1, "with the host's atoms left on their sites": 40.1}, "the relaxed defect, in r²SCAN": {"nearest atoms' distances from it, Å (and those of their sites in the perfect crystal)": ["2 Al at 1.96 (2.01)", "1 Al at 2.06 (2.10)", "1 Al at 2.06 (2.22)", "1 Zr at 2.28 (2.18)"], "largest move of a host atom, Å": 0.2, "distance from the site's middle, Å": 1.83, "swelling of the crystal at a fixed number of sites, Å³, from the stress": -2.2, "Bader charge, e": -3.1, "host atoms' median Bader charges, e": {"Zr": 0.82}}, "search": {"starts": 7, "of which ended in this form": 3, "next lowest ends, in r²SCAN": [{"eV higher, in the large cell": 0.03, "nearest atoms": {"Al": 4, "Zr": 1}, "shortest distance, Å": 1.97}, {"eV higher, in the small cell": 0.55, "nearest atoms": {"Al": 5, "Zr": 1}, "shortest distance, Å": 2.01}, {"eV higher, in the small cell": 1.24, "nearest atoms": {"Al": 5, "Zr": 1}, "shortest distance, Å": 2.03}]}, "doubts": ["Some of these results are doubtful; see the notes after them."], "notes_on_the_results": {"doubts": ["Another form lies within 0.04 eV, and may be the real one."]}}, {"defect": "C bound to a vacancy on the Al site 4c", "the added resistivity in the dilute limit, in µΩ·cm per at.%, as a mean over directions": {"r²SCAN": 20.8, "PBEsol": 19.3, "RPBE": 19.9, "LAK": 21.6}, "the methods' range, as % of their mean": 11, "that resistivity along each axis, in r²SCAN": {"a": 12.5, "c": 37.4}, "that resistivity from the small cell, in r²SCAN": {"relaxed": 20.9, "with the host's atoms left on their sites": 22.0}, "the relaxed defect, in r²SCAN": {"nearest atoms' distances from it, Å (and those of their sites in the perfect crystal)": ["2 Al at 1.97 (2.00)", "1 Al at 2.03 (2.00)", "2 Zr at 2.16 (2.04)"], "largest move of a host atom, Å": 0.15, "distance from the site's middle, Å": 2.0, "swelling of the crystal at a fixed number of sites, Å³, from the stress": 4.8, "Bader charge, e": -2.83, "host atoms' median Bader charges, e": {"Zr": 0.82}}, "search": {"starts": 10, "of which ended in this form": 1, "next lowest ends, in r²SCAN": [{"eV higher, in the small cell": 1.06, "nearest atoms": {"Al": 3, "Zr": 2}, "shortest distance, Å": 2.1}, {"eV higher, in the small cell": 1.12, "nearest atoms": {"Al": 4}, "shortest distance, Å": 2.17}]}}, {"defect": "C in a hole 2.2 Å from a vacancy on the Al site 4d", "the added resistivity in the dilute limit, in µΩ·cm per at.%, as a mean over directions": {"r²SCAN": 26.8, "PBEsol": 25.3, "RPBE": 26.5, "LAK": 28.1}, "the methods' range, as % of their mean": 10, "that resistivity along each axis, in r²SCAN": {"a": 21.5, "c": 37.5}, "that resistivity from the small cell, in r²SCAN": {"relaxed": 26.1, "with the host's atoms left on their sites": 30.7}, "the relaxed defect, in r²SCAN": {"nearest atoms' distances from it, Å (and those of their sites in the perfect crystal)": ["2 Al at 1.98 (2.00)", "1 Al at 2.05 (2.07)", "2 Zr at 2.15 (2.00)"], "largest move of a host atom, Å": 0.3, "distance from the site's middle, Å": 2.23, "swelling of the crystal at a fixed number of sites, Å³, from the stress": 8.3, "Bader charge, e": -2.78, "host atoms' median Bader charges, e": {"Zr": 0.82}}, "search": {"starts": 7, "of which ended in this form": 1, "next lowest ends, in r²SCAN": [{"eV higher, in the large cell": 0.81, "nearest atoms": {"Al": 4, "Zr": 1}, "shortest distance, Å": 2.01}, {"eV higher, in the small cell": 1.17, "nearest atoms": {"Al": 3}, "shortest distance, Å": 2.05}, {"eV higher, in the small cell": 1.91, "nearest atoms": {"Al": 3, "Zr": 1}, "shortest distance, Å": 2.04}]}}, {"defect": "C off the middle of the Al site 4e", "the added resistivity in the dilute limit, in µΩ·cm per at.%, as a mean over directions": {"r²SCAN": 19.5, "PBEsol": 19.7, "RPBE": 20.3, "LAK": 19.8}, "the methods' range, as % of their mean": 4, "that resistivity along each axis, in r²SCAN": {"a": 14.3, "c": 29.7}, "that resistivity from the small cell, in r²SCAN": {"relaxed": 18.7, "with the host's atoms left on their sites": 16.8}, "the relaxed defect, in r²SCAN": {"nearest atoms' distances from it, Å (and those of their sites in the perfect crystal)": ["4 Al at 2.24 (2.30)"], "largest move of a host atom, Å": 0.16, "distance from the site's middle, Å": 1.04, "swelling of the crystal at a fixed number of sites, Å³, from the stress": -10.0, "Bader charge, e": -2.55, "host atoms' median Bader charges, e": {"Zr": 0.82}}, "search": {"starts": 6, "of which ended in this form": 4, "next lowest ends, in r²SCAN": [{"eV higher, in the small cell": 0.22, "nearest atoms": {"Al": 3, "Zr": 3}, "shortest distance, Å": 1.99}, {"eV higher, in the small cell": 0.25, "nearest atoms": {"Al": 4, "Zr": 1}, "shortest distance, Å": 2.06}]}, "doubts": ["Some of these results are doubtful; see the notes after them."], "notes_on_the_results": {"doubts": ["In r²SCAN it's only metastable, since the same atoms are 0.40 eV lower as a pair: C in a hole 2.0 Å from a vacancy on the Al site 4e."]}}], "lower pairs": [{"defect": "C in a hole 2.0 Å from a vacancy on the Al site 4e", "the added resistivity in the dilute limit, in µΩ·cm per at.%, as a mean over directions": {"r²SCAN": 23.9, "PBEsol": 22.5, "RPBE": 23.4, "LAK": 24.7}, "the methods' range, as % of their mean": 9, "its energy less that of C off the middle of the Al site 4e, which has the same atoms, eV": {"r²SCAN": -0.4, "PBEsol": -0.34, "RPBE": -0.55}, "that resistivity along each axis, in r²SCAN": {"a": 17.7, "c": 36.3}, "that resistivity from the small cell, in r²SCAN": {"relaxed": 23.5, "with the host's atoms left on their sites": 23.1}, "the relaxed defect, in r²SCAN": {"nearest atoms' distances from it, Å (and those of their sites in the perfect crystal)": ["1 Al at 2.02 (1.98)", "1 Al at 2.05 (2.18)", "1 Al at 2.06 (2.13)", "2 Zr at 2.14 (2.01)"], "largest move of a host atom, Å": 0.18, "distance from the site's middle, Å": 2.03, "swelling of the crystal at a fixed number of sites, Å³, from the stress": 5.9, "Bader charge, e": -2.75, "host atoms' median Bader charges, e": {"Zr": 0.82}}, "search": {"starts": 7, "of which ended in this form": 1, "next lowest ends, in r²SCAN": [{"eV higher, in the large cell": 0.4, "nearest atoms": {"Al": 4}, "shortest distance, Å": 2.24}]}}], "where it sits": {"about": "Each place's energy over the lowest one's, in eV, with any host atom that it replaces returned to the crystal. Vibrations are left out, and this doesn't say how much dissolves. The energies depend on the host's chemical potentials, and are given at the two outer bounds, where one of its own point defects costs nothing. A compound that forms a second phase first can stop an eV or more short of either. A functional is left out if those defects lack it, or if in it they would form by themselves. A place that is lowest at both bounds is lowest at any composition, and otherwise these don't settle it.", "at the bound that is rich in Al": {"between the sites": {"r²SCAN": 0.1, "PBEsol": 0.0, "RPBE": 0.03}, "bound to a vacancy on the Zr site": {"r²SCAN": 0.0, "PBEsol": 0.11, "RPBE": 0.0}, "bound to a vacancy on the Al site 4c": {"r²SCAN": 1.77, "PBEsol": 1.72, "RPBE": 1.49}, "in a hole 2.2 Å from a vacancy on the Al site 4d": {"r²SCAN": 2.15, "PBEsol": 2.11, "RPBE": 1.84}, "off the middle of the Al site 4e": {"r²SCAN": 2.25, "PBEsol": 2.14, "RPBE": 2.09}, "in a hole 2.0 Å from a vacancy on the Al site 4e": {"r²SCAN": 1.84, "PBEsol": 1.8, "RPBE": 1.54}}, "at the bound that is rich in Zr": {"between the sites": {"r²SCAN": 0.0, "PBEsol": 0.0, "RPBE": 0.0}, "bound to a vacancy on the Zr site": {"r²SCAN": 2.7, "PBEsol": 2.71, "RPBE": 2.42}, "bound to a vacancy on the Al site 4c": {"r²SCAN": 0.73, "PBEsol": 0.85, "RPBE": 0.65}, "in a hole 2.2 Å from a vacancy on the Al site 4d": {"r²SCAN": 1.12, "PBEsol": 1.24, "RPBE": 0.99}, "off the middle of the Al site 4e": {"r²SCAN": 1.21, "PBEsol": 1.27, "RPBE": 1.25}, "in a hole 2.0 Å from a vacancy on the Al site 4e": {"r²SCAN": 0.81, "PBEsol": 0.93, "RPBE": 0.69}}, "halfway between those": {"between the sites": {"r²SCAN": 0.0, "PBEsol": 0.0, "RPBE": 0.0}, "bound to a vacancy on the Zr site": {"r²SCAN": 1.3, "PBEsol": 1.41, "RPBE": 1.2}, "bound to a vacancy on the Al site 4c": {"r²SCAN": 1.2, "PBEsol": 1.29, "RPBE": 1.05}, "in a hole 2.2 Å from a vacancy on the Al site 4d": {"r²SCAN": 1.59, "PBEsol": 1.68, "RPBE": 1.4}, "off the middle of the Al site 4e": {"r²SCAN": 1.68, "PBEsol": 1.71, "RPBE": 1.65}, "in a hole 2.0 Å from a vacancy on the Al site 4e": {"r²SCAN": 1.28, "PBEsol": 1.36, "RPBE": 1.1}}}, "series": ["The resistivity of C between the sites in conductors for wiring", "The resistivity of foreign atoms between the sites of Al3Zr", "The resistivity of C in place of an atom in conductors for wiring", "The resistivity of foreign atoms on the Zr site of Al3Zr", "The resistivity of foreign atoms on the Al site 4c of Al3Zr", "The resistivity of foreign atoms on the Al site 4d of Al3Zr", "The resistivity of foreign atoms on the Al site 4e of Al3Zr", "The resistivity of C paired with a vacancy or a displaced atom in conductors for wiring"], "structures, in r²SCAN": {"crystal": {"primitive vectors, Å": [[0.0, -4.0022, 0.0], [-4.0022, 0.0, 0.0], [2.0011, -2.0011, -8.6106]], "atoms, Å": ["Zr -2.0011 -2.0011 -6.5657", "Zr 0 -4.0022 -2.0449", "Al -2.0011 0 0", "Al 0 -2.0011 0", "Al 0 -2.0011 -4.3053", "Al -2.0011 -4.0022 -4.3053", "Al -2.0011 -2.0011 -2.1613", "Al 0 -4.0022 -6.4493"], "supercell, in primitive vectors": [[2, -2, 1], [-2, -3, -1], [3, 2, -1]]}, "C between the sites": {"place in the crystal, Å": [0.0, 0.0, 0.0], "nearest atoms, from there": ["C 0 0 0", "Al 2.023 0 0", "Al -2.023 0 0", "Al 0 -2.023 0", "Al 0 2.023 0", "Zr 0 0 2.179", "Zr 0 0 -2.179", "Al 2.016 -2.016 2.217", "Al 2.016 -2.016 -2.217", "Al -2.016 -2.016 -2.217", "Al 2.016 2.016 2.217", "Al -2.016 2.016 2.217", "Al -2.016 -2.016 2.217", "Al 2.016 2.016 -2.217", "Al -2.016 2.016 -2.217", "Al -3.985 -2.009 0", "Al 3.985 -2.009 0", "Al 2.009 -3.985 0", "Al -2.009 -3.985 0", "Al -3.985 2.009 0", "Al 2.009 3.985 0", "Al 3.985 2.009 0", "Al -2.009 3.985 0"]}, "C bound to a vacancy on the Zr site": {"place in the crystal, Å": [-2.001, -2.001, -6.566], "nearest atoms, from there": ["C 0 -1.825 0.163", "Al 0 -1.859 -1.901", "Al -1.904 1.888 0.105", "Al 1.904 1.888 0.105", "Al -1.96 -1.845 0.12", "Al 1.96 -1.845 0.12", "Al 0 1.936 -2.001", "Al 1.986 0.036 -2.032", "Al -1.986 0.036 -2.032", "Al 0 -1.972 2.213", "Al 0 2.03 2.252", "Al -2.078 0.067 2.276", "Al 2.078 0.067 2.276", "Zr 0 3.996 0.003", "Zr -4.031 0.027 0.003", "Zr 4.031 0.027 0.003", "Zr 0 0.004 -4.094", "Zr 0 -4.098 0.015", "Al 0 0.026 4.335", "Al 3.972 -1.976 -2.041", "Al -3.972 -1.976 -2.041", "Al 1.988 3.978 -2.036", "Al -1.988 3.978 -2.036", "Al 1.985 -3.992 -2.033", "Al -1.985 -3.992 -2.033", "Al 3.998 1.999 -2.043", "Al -3.998 1.999 -2.043"]}, "C bound to a vacancy on the Al site 4c": {"place in the crystal, Å": [-2.001, 0.0, 0.0], "nearest atoms, from there": ["C 2.002 0 0", "Al 1.854 -1.962 0", "Al 1.854 1.962 0", "Al -1.906 -1.945 0", "Al -1.906 1.945 0", "Zr -2.004 0 -2.079", "Zr -2.004 0 2.079", "Zr 2.028 0 2.155", "Zr 2.028 0 -2.155", "Al -0.02 -1.988 -2.223", "Al -0.02 1.988 2.223", "Al -0.02 -1.988 2.223", "Al -0.02 1.988 -2.223", "Al -3.955 0 0", "Al -0.019 -4.021 0", "Al -0.019 4.021 0", "Al 4.033 0 0", "Al -0.036 0 4.343", "Al -0.036 0 -4.343", "Zr 1.993 -3.975 -2.047", "Zr 1.993 3.975 2.047", "Zr 1.993 -3.975 2.047", "Zr 1.993 3.975 -2.047", "Zr -2.001 -4.001 -2.046", "Zr -2.001 4.001 -2.046", "Zr -2.001 4.001 2.046", "Zr -2.001 -4.001 2.046"]}, "C in a hole 2.2 Å from a vacancy on the Al site 4d": {"place of the site that lost its atom, Å": [0.0, -2.001, -4.305], "nearest atoms, from there": ["C 0 0 -2.233", "Al 0 -1.944 -1.846", "Al 0 1.944 -1.846", "Al 1.982 0 2.031", "Al -1.982 0 2.031", "Al 2.076 -2.008 0.035", "Al -2.076 -2.008 0.035", "Al 2.076 2.008 0.035", "Al -2.076 2.008 0.035", "Zr 0 -2.016 2.246", "Zr 0 2.016 2.246", "Zr 2.148 0 -2.278", "Zr -2.148 0 -2.278", "Al 0 -3.997 0.024", "Al 0 3.997 0.024", "Al -4.044 0 0.007", "Al 4.044 0 0.007", "Al 0 0 4.266", "Al 0 0 -4.278", "Al 2.011 -3.999 2.148", "Al -2.011 -3.999 2.148", "Al 2.011 3.999 2.148", "Al -2.011 3.999 2.148", "Zr 2.004 -3.982 -2.257", "Zr -2.004 -3.982 -2.257", "Zr 2.004 3.982 -2.257", "Zr -2.004 3.982 -2.257"]}, "C off the middle of the Al site 4e": {"place in the crystal, Å": [-2.001, -2.001, -2.161], "nearest atoms, from there": ["C 0 0 1.036", "Zr -1.889 -1.889 0.118", "Zr 1.889 -1.889 0.118", "Zr -1.889 1.889 0.118", "Zr 1.889 1.889 0.118", "Al -1.89 0 2.231", "Al 0 1.89 2.231", "Al 1.89 0 2.231", "Al 0 -1.89 2.231", "Al -1.995 0 -2.183", "Al 1.995 0 -2.183", "Al 0 -1.995 -2.183", "Al 0 1.995 -2.183", "Al -3.972 0 -0.013", "Al 3.972 0 -0.013", "Al 0 -3.972 -0.013", "Al 0 3.972 -0.013", "Zr 0 0 -4.425", "Al 0 0 4.443", "Al -3.965 -1.987 2.147", "Al -1.987 -3.965 2.147", "Al -3.965 1.987 2.147", "Al 3.965 1.987 2.147", "Al 3.965 -1.987 2.147", "Al 1.987 -3.965 2.147", "Al -1.987 3.965 2.147", "Al 1.987 3.965 2.147"]}, "C in a hole 2.0 Å from a vacancy on the Al site 4e": {"place of the site that lost its atom, Å": [-2.001, -2.001, -2.161], "nearest atoms, from there": ["C -2.027 0 -0.018", "Al -1.887 0 2.028", "Al -1.894 0 -2.07", "Zr 2.011 -2.034 0.119", "Zr 2.011 2.034 0.119", "Al 1.924 0 2.122", "Al 1.977 0 -2.089", "Zr -2.036 -2.133 0.104", "Zr -2.036 2.133 0.104", "Al 0.015 2.055 2.138", "Al 0.015 -2.055 2.138", "Al 0.026 -2.068 -2.139", "Al 0.026 2.068 -2.139", "Al 3.958 0 0.008", "Al 0.034 -4.032 0.001", "Al 0.034 4.032 0.001", "Al -4.048 0 -0.03", "Al 0.014 0 4.322", "Zr -0.007 0 -4.356", "Al 3.997 -2 -2.135", "Al 3.997 2 -2.135", "Al 3.989 1.999 2.153", "Al 3.989 -1.999 2.153"]}}, "run_times": ["r²SCAN relaxation of the perfect crystal in our DFT code (8 atoms): 19 s on 8 vCPUs (AMD EPYC).", "r²SCAN relaxations from several starts, without symmetry, in our DFT code, 7 runs (72 to 73 atoms): 250 to 1,564 s each on 16 vCPUs (AMD EPYC, Intel Xeon, Intel Xeon 6975P-C).", "r²SCAN relaxation in our DFT code, 9 runs (200 to 201 atoms): 171 to 719 s each on 16 vCPUs (AMD EPYC, AMD EPYC 9755, AMD EPYC 9R45, Intel Xeon, Intel Xeon 6975P-C).", "r²SCAN search for lower electronic states in our DFT code, 6 runs (72 to 73 atoms): 180 to 437 s each on 16 vCPUs (AMD EPYC, Intel Xeon, Intel Xeon 6975P-C).", "PBEsol stresses of the perfect crystal, for its volume, in our DFT code (8 atoms): 44 s on 8 vCPUs (AMD EPYC).", "PBEsol search for lower electronic states in our DFT code, 6 runs (72 to 73 atoms): 68 to 261 s each on 16 vCPUs (AMD EPYC, Intel Xeon, Intel Xeon 6975P-C).", "RPBE stresses of the perfect crystal, for its volume, in our DFT code (8 atoms): 45 s on 8 vCPUs (AMD EPYC).", "RPBE search for lower electronic states in our DFT code, 6 runs (72 to 73 atoms): 71 to 195 s each on 16 vCPUs (AMD EPYC, Intel Xeon).", "r²SCAN residual resistivity in our DFT code, 17 runs (72 to 201 atoms): 71 to 877 s each on 16 vCPUs (AMD EPYC, AMD EPYC 9755, AMD EPYC 9R45, Intel Xeon, Intel Xeon 6975P-C, Intel Xeon Platinum 8488C).", "PBEsol residual resistivity in our DFT code, 6 runs (200 to 201 atoms): 188 to 595 s each on 16 vCPUs (AMD EPYC, Intel Xeon, Intel Xeon 6975P-C).", "RPBE residual resistivity in our DFT code, 6 runs (200 to 201 atoms): 151 to 629 s each on 16 vCPUs (AMD EPYC, AMD EPYC 9R45, Intel Xeon).", "LAK stresses of the perfect crystal, for its volume, in our DFT code (8 atoms): 39 s on 8 vCPUs (AMD EPYC).", "LAK residual resistivity in our DFT code, 6 runs (200 to 201 atoms): 262 to 1,106 s each on 16 vCPUs (AMD EPYC, Intel Xeon, Intel Xeon 6975P-C).", "r²SCAN single point on the perfect supercell in our DFT code, 2 runs (72 to 200 atoms): 9 to 32 s each on 16 vCPUs (AMD EPYC).", "PBEsol single point on the perfect supercell in our DFT code (200 atoms): 19 s on 16 vCPUs (AMD EPYC).", "RPBE single point on the perfect supercell in our DFT code (200 atoms): 23 s on 16 vCPUs (AMD EPYC).", "r²SCAN stresses of the perfect crystal, for its volume, in our DFT code (8 atoms): 35 s on 8 vCPUs (AMD EPYC)."]}